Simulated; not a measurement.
{"series": "Capture at the levels of C_N–P_Si in β-Si₃N₄", "what_changes": "the charge", "about": "These values are gathered from the members' own records, and the series may have further members that aren't given here. A pair of members is compared in the methods that have both. The methods disagree on it if two put it in opposite orders, each by more than any stated margin, and it's otherwise too close to tell if one is within that margin. Signs are counted likewise. A percentage is null where the mean size is within the margin. Agreement between methods doesn't show that they're right.", "quantities": [{"quantity": "the level above the valence band, in eV", "methods_and_checks": ["DFT, in supercells of 120 to 224 sites, with the screened hybrid HSE06, r²SCAN with 1/ε∞ of exact exchange (DD-r²SCAN), the middle-range hybrid HISS and plain r²SCAN. Each has its own band edges and its own curves, along the line between the two charges' minima. A small v is a vacancy. HSE06's levels passed their lab check, missing 55 measured ones, mostly in Si, Ge and GaN, by 0.13 eV on average (10% of the gap), while HISS's and r²SCAN's failed it. HSE06's differences within a host missed by 0.14 eV, nearly their own mean size, its only three in oxides were about 0.4 eV too shallow, and no gate oxide or silicon nitride was checked."], "members": [{"member": "(+2/+1)", "note": "It lies on site 1 of N's 2 kinds (3 Si at a mean 1.73 Å in the crystal). Its own record has further notes. It's outside the gap in r²SCAN.", "HSE06": 0.36, "DD-r²SCAN": 0.61, "HISS": 0.64, "r²SCAN": -0.45}, {"member": "(0/-1)", "note": "It lies on site 2 of N's 2 kinds (3 Si at a mean 1.74 Å in the crystal). -1 is never the stable charge.", "HSE06": 5.39, "DD-r²SCAN": 5.96, "HISS": 6.06, "r²SCAN": 4.67}], "agreement": {"margin": 0.03, "all methods": {"on_each_pair's_order": {"disagree": 0}}, "DD-r²SCAN against HSE06": {"on_each_member's_sign": {"disagree": 0}, "on_each_pair's_order": {"disagree": 0}, "mean_difference": 0.41, "mean_absolute_difference_as_percent_of_the_mean_size": 14.3, "mean_absolute_difference_in_changes_between_members_as_percent_of_their_mean_size": 6.4}, "HISS against HSE06": {"on_each_member's_sign": {"disagree": 0}, "on_each_pair's_order": {"disagree": 0}, "mean_difference": 0.475, "mean_absolute_difference_as_percent_of_the_mean_size": 16.5, "mean_absolute_difference_in_changes_between_members_as_percent_of_their_mean_size": 7.8}, "r²SCAN against HSE06": {"on_each_pair's_order": {"disagree": 0}, "mean_difference": -0.765, "mean_absolute_difference_as_percent_of_the_mean_size": 26.6, "mean_absolute_difference_in_changes_between_members_as_percent_of_their_mean_size": 1.8}}}, {"quantity": "the mean of the two charges' relaxation energies, in eV", "methods_and_checks": ["DFT, in supercells of 120 to 224 sites, with the screened hybrid HSE06, r²SCAN with 1/ε∞ of exact exchange (DD-r²SCAN), the middle-range hybrid HISS and plain r²SCAN. Each has its own band edges and its own curves, along the line between the two charges' minima. A small v is a vacancy. These missed their lab check: 20 in HSE06, mostly in GaN, were too large by 0.17 eV on average (53% of their mean), as an offset and not a factor, though changes within a host were good to 28%."], "members": [{"member": "(+2/+1)", "note": "It lies on site 1 of N's 2 kinds (3 Si at a mean 1.73 Å in the crystal). Its own record has further notes. In r²SCAN the relaxation energy of C_N–P_Si(+2) is from a calculated point that the curves leave out, where the carrier has partly spread.", "HSE06": 2.37, "DD-r²SCAN": 2.51, "HISS": 2.71}, {"member": "(0/-1)", "note": "It lies on site 2 of N's 2 kinds (3 Si at a mean 1.74 Å in the crystal). -1 is never the stable charge. HSE06's, DD-r²SCAN's, HISS's and r²SCAN's rest on an extended curve.", "HSE06": 1.57, "DD-r²SCAN": 1.59, "HISS": 1.79, "r²SCAN": 1.5}]}, {"quantity": "the classical barrier to capturing a hole, in eV, where the level is in the gap and the curves give one under 2.5", "methods_and_checks": ["DFT, in supercells of 120 to 224 sites, with the screened hybrid HSE06, r²SCAN with 1/ε∞ of exact exchange (DD-r²SCAN), the middle-range hybrid HISS and plain r²SCAN. Each has its own band edges and its own curves, along the line between the two charges' minima. A small v is a vacancy. These missed their lab check: half of 16 in HSE06 were 0.12 to 2.3 eV where the measured activation energy is under 0.09, so a high one doesn't show that the real capture is slow."], "members": [{"member": "(+2/+1)", "note": "It lies on site 1 of N's 2 kinds (3 Si at a mean 1.73 Å in the crystal). Its own record has further notes."}, {"member": "(0/-1)", "note": "It lies on site 2 of N's 2 kinds (3 Si at a mean 1.74 Å in the crystal). -1 is never the stable charge. HSE06's is over 2.5."}]}]}